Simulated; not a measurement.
{"material": "amorphous Sn₅₇Ga₃₄Ge₉ oxide", "family": "amorphous oxide semiconductors", "design": {"base": "Sn", "second": "Ga", "second_percent": 34, "third": "Ge", "third_percent": 9, "fourth": null, "fourth_percent": 0}, "nominal_atomic_percent": {"Ga": 12.01, "Ge": 3.18, "O": 64.66, "Sn": 20.14}, "method": "One cell of this glass, which learned potentials quenched from the melt and DFT then relaxed. One cell's values scatter about the glass's. Springs kept the hot anions from pairing. So fast a quench leaves more disorder than a real glass has, and the composition may really crystallise or unmix. VASP then calculated the cells in r²SCAN+rVV10 at one k-point, without spin. A cell counts as relaxed if no force is over 0.15 eV/Å. A learned potential proposes how the ions follow a strain or a field, and directions in which it slides are pinned. That can leave one cell's modulus a fifth too high. The moduli are Voigt's averages, an upper bound. Neighbours are counted within 1.32 times the cation's usual distance to its three nearest anions, and their means are over the cations. The mean bond length averages each kind of bond's median. The formation energy is from the elements' crystals and molecules, whose runs had their own cutoff and k-meshes, with no correction. The electrons' responses are plain r²SCAN's. The spectrum is of independent electrons on a finer mesh, with the empty bands raised by HSE06's shift. Tauc's line is fitted where α is 30,000 to 200,000 per cm, and no gap is given where it ends well below the cells' lowest transitions. The index is at 633 nm, from ε∞ in a finite field, with that spectrum's dispersion.", "check_against_measurements": {"summary": "Against measurements on dense films and bulk glasses of oxides and oxynitrides, this method's mean error, and its root-mean-square error in a change, were: density 1% low and 5% (45 cases); Young's modulus 18% low and 21% (29 cases); index 1% high and 3% (34 cases); dielectric constant κ 3% low and 37% (76 cases); Tauc gap 13% low and 23% (31 cases, and 1 with no value). Over amorphous materials of all sorts, they were 1% high and 2% for 50 bond lengths, and 1% high and 13% for 53 coordination numbers. No formation energy or thermal conductivity was compared.", "properties": {"density": {"bar": "met", "least_change_taken_as_resolved": "12%"}, "Young's modulus": {"bar": "missed, with an error in a change of 21% (23% among films), against a bar of 11% and 64% for predicting no change", "least_change_taken_as_resolved": "26%"}, "refractive index": {"bar": "missed, with an error in a change of 4.1% among films, against a bar of 3.5% and 19% for predicting no change", "least_change_taken_as_resolved": "7%"}, "dielectric constant κ": {"bar": "missed, with an error in a change of 37% (45% among films), against a bar of 15% and 90% for predicting no change", "least_change_taken_as_resolved": "57%"}, "mean bond length": {"bar": "missed, with an error in a change of 2.7% among films, against a bar of 2% and 22% for predicting no change", "least_change_taken_as_resolved": "4%"}, "mean coordination number": {"bar": "missed, with an error in a change of 13% (15% among films), against a bar of 10% and 69% for predicting no change", "least_change_taken_as_resolved": "17%"}}}, "atoms_in_the_cell": {"Ga": 12, "Ge": 3, "O": 64, "Sn": 20}, "density_g_per_cm3": 6.19, "youngs_modulus_gpa": 119.968, "mean_coordination": 5.514, "mean_bond_length_angstrom": 2.011, "formation_energy_ev_per_atom": -1.816, "bulk_modulus_gpa": 101.82, "shear_modulus_gpa": 46.013, "failures": [], "structure_from_the_learned_potential": {"cubic_cell_side_angstrom": 10.64, "positions_angstrom": {"Ga": [[10.039, 7.868, 5.37], [8.271, 9.253, 3.664], [8.021, 1.71, 6.522], [8.851, 2.828, 9.404], [3.076, 8.333, 0.926], [4.523, 9.624, 8.934], [0.872, 4.473, 9.076], [5.667, 8.62, 2.898], [9.047, 0.621, 1.084], [2.695, 4.692, 5.041], [7.446, 5.981, 10.002], [5.897, 3.279, 8.792]], "Ge": [[7.1, 8.617, 0.444], [1.781, 10.536, 10.176], [10.008, 8.571, 9.592]], "O": [[9.37, 9.23, 8.099], [1.651, 9.666, 4.051], [10.12, 6.634, 6.75], [8.743, 7.862, 10.58], [8.503, 5.397, 2.653], [5.584, 7.06, 3.982], [1.563, 3.023, 8.095], [4.164, 7.32, 7.96], [8.32, 7.584, 4.657], [6.213, 4.147, 3.945], [3.612, 8.394, 5.307], [7.803, 10.326, 0.112], [9.845, 4.296, 8.246], [9.71, 3.083, 2.635], [1.276, 0.973, 5.816], [4.753, 2.487, 7.479], [6.19, 8.537, 6.324], [3.808, 8.751, 2.7], [3.804, 3.189, 4.506], [1.738, 7.384, 1.86], [2.14, 6.385, 5.748], [6.511, 9.946, 3.961], [0.986, 4.472, 0.226], [1.94, 1.685, 10.595], [6.057, 5.125, 8.961], [6.337, 6.994, 0.338], [6.462, 1.789, 5.337], [4.609, 0.763, 9.776], [2.281, 10.081, 1.227], [6.645, 5.807, 6.098], [3.179, 5.795, 3.494], [6.234, 9.008, 9.254], [7.288, 3.479, 7.205], [0.608, 7.391, 9.316], [4.215, 5.037, 6.253], [7.248, 0.082, 7.021], [9.857, 2.065, 0.22], [3.883, 0.366, 4.772], [3.61, 6.506, 0.324], [5.568, 9.547, 1.063], [7.458, 8.331, 2.245], [4.09, 3.718, 9.626], [9.564, 9.647, 5.048], [8.405, 4.431, 10.501], [4.294, 10.266, 7.201], [1.384, 1.439, 2.916], [6.015, 3.855, 1.295], [2.987, 9.04, 9.809], [0.089, 10.002, 10.38], [1.112, 8.804, 6.612], [2.223, 5.544, 8.472], [7.95, 6.786, 8.351], [8.76, 4.743, 5.18], [9.503, 1.853, 5.284], [1.112, 4.441, 2.735], [0.249, 6.875, 4.025], [7.038, 2.172, 9.702], [0.905, 3.948, 5.364], [7.521, 1.645, 1.758], [9.392, 1.815, 7.89], [4.638, 1.328, 2.141], [2.149, 0.378, 8.437], [9.501, 10.458, 2.663], [3.109, 3.617, 1.562]], "Sn": [[0.884, 2.793, 1.436], [2.241, 7.581, 3.933], [0.26, 2.503, 6.668], [3.205, 2.079, 8.881], [2.367, 5.481, 1.57], [4.895, 6.995, 6.056], [4.152, 5.741, 9.2], [0.035, 0.476, 4.2], [7.961, 3.647, 1.719], [2.57, 10.07, 6.13], [8.46, 5.352, 7.064], [7.512, 8.811, 7.76], [10.235, 4.819, 3.874], [4.713, 3.322, 2.684], [6.058, 0.883, 0.561], [3.088, 0.168, 2.905], [5.699, 10.553, 5.688], [5.502, 3.518, 5.796], [7.246, 5.964, 4.117], [1.383, 7.059, 7.481]]}}, "structure_relaxed_by_dft": {"cubic_cell_side_angstrom": 10.61, "positions_angstrom": {"Ga": [[10.029, 7.881, 5.395], [8.248, 9.231, 3.662], [8.004, 1.712, 6.487], [8.835, 2.796, 9.372], [3.05, 8.317, 0.923], [4.504, 9.513, 8.887], [0.882, 4.468, 9.049], [5.636, 8.601, 2.892], [9.048, 0.58, 1.052], [2.679, 4.677, 5.026], [7.467, 5.97, 9.982], [5.889, 3.262, 8.768]], "Ge": [[7.059, 8.56, 0.447], [1.763, 10.512, 10.136], [9.973, 8.521, 9.582]], "O": [[9.361, 9.195, 8.08], [1.623, 9.651, 4.044], [10.105, 6.595, 6.745], [8.709, 7.786, 10.558], [8.478, 5.39, 2.631], [5.551, 7.039, 3.97], [1.589, 3.028, 8.059], [4.176, 7.344, 7.966], [8.296, 7.574, 4.679], [6.197, 4.148, 3.919], [3.587, 8.39, 5.305], [7.772, 10.262, 0.109], [9.827, 4.27, 8.209], [9.691, 3.076, 2.631], [1.272, 0.991, 5.794], [4.747, 2.462, 7.438], [6.162, 8.526, 6.298], [3.771, 8.73, 2.706], [3.795, 3.182, 4.488], [1.699, 7.373, 1.853], [2.148, 6.378, 5.741], [6.484, 9.934, 3.946], [0.965, 4.477, 0.234], [1.937, 1.691, 10.548], [6.069, 5.114, 8.918], [6.296, 6.933, 0.349], [6.442, 1.795, 5.301], [4.586, 0.721, 9.742], [2.272, 10.07, 1.221], [6.618, 5.786, 6.078], [3.178, 5.792, 3.481], [6.229, 8.942, 9.231], [7.285, 3.467, 7.184], [0.615, 7.348, 9.31], [4.199, 5.023, 6.26], [7.221, 0.098, 7.015], [9.851, 2.047, 0.213], [3.859, 0.38, 4.767], [3.603, 6.499, 0.334], [5.526, 9.499, 1.06], [7.436, 8.288, 2.247], [4.099, 3.699, 9.592], [9.52, 9.661, 5.066], [8.401, 4.399, 10.467], [4.276, 10.249, 7.189], [1.382, 1.454, 2.909], [6.002, 3.831, 1.267], [2.937, 9.003, 9.765], [0.062, 9.97, 10.374], [1.086, 8.773, 6.589], [2.252, 5.539, 8.466], [7.933, 6.778, 8.311], [8.729, 4.732, 5.156], [9.475, 1.882, 5.25], [1.126, 4.428, 2.745], [0.243, 6.872, 4.025], [7.022, 2.139, 9.672], [0.894, 3.953, 5.358], [7.515, 1.62, 1.746], [9.381, 1.779, 7.866], [4.628, 1.329, 2.134], [2.106, 0.377, 8.381], [9.487, 10.409, 2.65], [3.105, 3.619, 1.534]], "Sn": [[0.889, 2.792, 1.426], [2.224, 7.578, 3.923], [0.262, 2.505, 6.658], [3.214, 2.056, 8.843], [2.348, 5.48, 1.564], [4.869, 6.982, 6.039], [4.177, 5.735, 9.192], [0.027, 0.495, 4.183], [7.942, 3.623, 1.714], [2.546, 10.059, 6.136], [8.436, 5.332, 7.041], [7.5, 8.796, 7.721], [10.204, 4.823, 3.859], [4.7, 3.326, 2.665], [6.039, 0.865, 0.554], [3.073, 0.181, 2.902], [5.67, 10.541, 5.675], [5.492, 3.521, 5.776], [7.226, 5.965, 4.099], [1.383, 7.032, 7.471]]}}, "run_times": ["melt and quench on the learned potential PET-MAD-S 1.6 (with VASP's single points, to correct its pressure), 6 runs (99 to 102 atoms): 2,926 to 5,367 s each on 16 vCPUs (AMD EPYC).", "r²SCAN+rVV10 relaxation in VASP, 6 runs (99 to 102 atoms): 513 to 1,443 s each on 16 vCPUs (AMD EPYC).", "r²SCAN response to a field in VASP, 4 runs (99 atoms): 2,187 to 3,104 s each on 16 vCPUs (AMD EPYC, Intel Xeon).", "r²SCAN+rVV10 force constants in VASP, 4 runs (99 atoms): 1,071 to 1,322 s each on 16 vCPUs (AMD EPYC, Intel Xeon).", "r²SCAN+rVV10 elastic constants in VASP, 6 runs (99 to 102 atoms): 1,607 to 3,273 s each on 16 vCPUs (AMD EPYC).", "HSE06 levels in VASP, 4 runs (99 atoms): 323 to 453 s each on 16 vCPUs (AMD EPYC).", "r²SCAN optical spectrum in VASP, 4 runs (99 atoms): 1,087 to 3,307 s each on 16 vCPUs (AMD EPYC, Intel Xeon)."]}